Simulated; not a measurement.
{"formula": "MgSiO3", "space_group": "C2/c", "property": "point defect", "of": {"defect": "interstitial H"}, "method": {"name": "DD-RSH-CAM supercell at one k-point, with the atoms held where r²SCAN left them after a search in PBEsol, and corrected for its size", "program": "VASP 6.6.1, with our DFT code for the band gap and the permittivities, and pydefect 0.10.1 for the correction", "known_error": "Hydrogen's levels were 0.13 eV from measured ones on average in eight semiconductors, though in wide gaps it came out deep where a shallow state is also seen."}, "notes": ["Charges from +1 to −1 were calculated, in a supercell of 80 atoms whose images lie 10.1 Å apart. There, at one mean-value k-point, away from Γ, VASP relaxed eleven defect structures with PBEsol, and then, with r²SCAN, the best at each charge that the defect held. A relaxation stops, often at its first step in the second functional, once it is predicted to gain under 4 meV more in the first or 8 meV in the second, and that gain is counted. One that runs out of steps may have up to 50 meV left. The size correction (after Kumagai and Oba) uses a static permittivity of 6.0 to 7.0 by axis.", "Only its likeliest places were calculated, so a lower one may have been missed. Only the nearest neighbours are listed, so longer bonds may be left out.", "In our tests on nine oxides of Zn, Cd or main-group metals, DD-RSH-CAM's gap was always wider than the measured one, by 0.7 eV on average. So this gap may be too wide, and levels may lie nearer one edge or both than is given.", "The remaining notes are on the crystal's structure and ground state.", "The gap in r²SCAN is typically 20 to 30% too narrow, by our tests."], "structure": {"cell": {"a": 10.064, "b": 8.719, "c": 5.309, "beta": 112.5}, "sites": [["Mg", "4e", 0, 0.0976, 0.25], ["Mg", "4e", 0, 0.7378, 0.25], ["Si", "8f", 0.2081, 0.4097, 0.2039], ["O", "8f", 0.1183, 0.0931, 0.6647], ["O", "8f", 0.1222, 0.2521, 0.1579], ["O", "8f", 0.1513, 0.4709, 0.8827]], "relaxed_in": "r²SCAN", "starting_structure": "a calculated one from the Materials Project"}, "values": {"host_band_gap_eV": 9.08, "stable_charges": [1, -1], "transition_levels": [{"charges": "+1/-1", "above_valence_band_eV": 6.44, "below_conduction_band_eV": 2.64}]}, "ground_state": {"method": "r²SCAN", "program": "our DFT code", "energy_above_hull_meV_per_atom": 7, "magnetic_order": "none"}, "notes_on_the_results": {"notes": ["VASP then ran DD-RSH-CAM on three of the defect's structures and on the perfect cell, with the atoms held. Those are the states that were stable in r²SCAN or might become so, and the hybrid hasn't tested any other charge. The valence-band top is the perfect cell's highest level, moved by r²SCAN's step from its k-point to the true top, and the gap of 9.1 eV is DD-RSH-CAM's by our DFT code. DD-RSH-CAM's share of exact exchange falls from 100% at short range to 37% at long range, which is the inverse of the crystal's electronic permittivity, and is half way between at 0.3 Å.", "As the Fermi level rises through the gap, the defect's charge goes from +1 to −1. (+1/−1) lies 6.44 eV above the valence-band top and 2.64 eV below the conduction-band bottom. It takes more than one electron at once (negative U), and there the charge 0 lies 1.18 eV higher.", "Counting from the valence-band top, the study from r²SCAN's energies, in HSE06's gap of 6.6 eV, has (+1/−1) at 4.54 eV. That puts (+1/−1) 2.05 eV below HSE06's conduction-band bottom.", "At a charge of +1, it has 1 O at 1.01 Å. At a charge of −1, it has 1 Si at 1.56 Å.", "The remaining notes are on the crystal's structure and ground state.", "The crystal lies 7 meV per atom above another structure of this formula, a measured one (COD 1548551) in space group P2_1/c."]}, "run_times": {"this_property": ["Our DFT code, r²SCAN DFPT permittivity and Born charges with their ground state (20 atoms, 45 k-points, further k-points of its own for the field's response): 19 s on 4 vCPUs (AMD EPYC 9R45).", "Our DFT code, RPA@r²SCAN dielectric matrix at one q-point with its ground state (20 atoms, 3 k-points, 898 empty bands, 150 eV screening cutoff): 15 s on 16 vCPUs (AMD EPYC).", "Our DFT code, DD-RSH-CAM single point (20 atoms, 30 k-points): 56 s on 16 vCPUs (AMD EPYC).", "Our DFT code, DD-RSH-CAM's screened stand-in single point with band energies (20 atoms, 30 k-points, bands at 1 k-point): 64 s on 16 vCPUs (AMD EPYC).", "Our DFT code, r²SCAN single point (20 atoms, 45 k-points): 10 s on 4 vCPUs (AMD EPYC 7R43).", "Our DFT code, HSE06 single point with band energies (20 atoms, 30 k-points, bands at 1 k-point): 41 s on 16 vCPUs (AMD EPYC).", "Our DFT code, r²SCAN single point with band energies (20 atoms, 100 k-points, bands at 4 k-points): 12 s on 4 vCPUs (AMD EPYC).", "Our DFT code, r²SCAN DFPT Γ-point phonons, permittivity and Born charges with their ground state (20 atoms, 45 k-points, further k-points of its own for the field's response): 2.0 min on 4 vCPUs (Intel Xeon Platinum 8488C).", "pydefect, finite-size charge corrections, 13 runs: 2 to 3 s each on 4 vCPUs, summing to 30 s.", "Its runs, timed or not, include those on the perfect crystal, and the semilocal search for the defect's structures."]}}